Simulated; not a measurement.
{"series": "H going under Rh(211)", "what_changes": "the coverage", "about": "These values are gathered from the members' own records, and the series may have further members that aren't given here. A pair of members is compared in the methods that have both. The methods disagree on it if two put it in opposite orders, each by more than any stated margin, and it's otherwise too close to tell if one is within that margin. Signs are counted likewise. A percentage is null where the mean size is within the margin. Agreement between methods doesn't show that they're right.", "quantities": [{"quantity": "the shallow state's energy over that on the face, in eV", "methods_and_checks": ["Plane-wave PAW DFT in VASP 6.6.1, with its usual datasets at 450 eV. rev-vdW-DF2 made the structures, from the proposals of the learned potential PET-MAD. RPBE, BEEF-vdW and r²SCAN+rVV10 are single points on those, with all lengths scaled to each one's own lattice. The face is an ideal one, in a small cell with no other defect, and energies are electronic unless they say otherwise. The shallow zone is the first 2 to 3 Å under the face, and the deep one the next as many. The values are for one atom going under, while any others stay on the face. Our check against measurements, mostly quoted ones, had only lone atoms in pure metals, with no halogen and only two on a lattice site. It added the interstitials' zero-point energies. For the deepest H's energy against the enthalpy of solution in the bulk, in 14 cases (H), rev-vdW-DF2 was off by a mean 0.11 eV (24% of their mean size), and by 21% in the changes between them, which met our mark. The first figure is 42% in RPBE, 52% in BEEF-vdW and 23% in r²SCAN+rVV10. For the face's state against the deepest, beside the enthalpy of segregation, in 15 cases (C, S, Si and H), rev-vdW-DF2 was off by a mean 0.29 eV (23% of their mean size), and by 56% in the changes between them, which missed our mark. The first figure is 25% in RPBE, 25% in BEEF-vdW and 30% in r²SCAN+rVV10. Those on a lattice site were off by 0.70 eV (50%) and 0.75 eV (79%), against measurements that we had marked beforehand as weak. For the barriers against measured ones, most of which are of diffusion in the bulk and were set beside the inner hop's, in 15 cases (C, H, N and O), rev-vdW-DF2 was off by a mean 0.24 eV (18% of their mean size), and by 34% in the changes between them, which missed our mark. The first figure is 17% in RPBE, 19% in BEEF-vdW and 19% in r²SCAN+rVV10."], "members": [{"member": "1.4 on each nm²", "rev-vdW-DF2": 0.81, "RPBE": 0.74, "BEEF-vdW": 0.74, "r²SCAN+rVV10": 0.85}, {"member": "9.9 on each nm²", "rev-vdW-DF2": 0.61, "RPBE": 0.53, "BEEF-vdW": 0.54, "r²SCAN+rVV10": 0.62}, {"member": "15.5 on each nm²", "rev-vdW-DF2": 0.58, "RPBE": 0.5, "BEEF-vdW": 0.51, "r²SCAN+rVV10": 0.61}], "agreement": {"margin": 0.05, "all methods": {"on_each_member's_sign": {"agree": 3, "disagree": 0}, "on_each_pair's_order": {"agree": 2, "disagree": 0, "too_close_to_tell": 1}}, "RPBE against rev-vdW-DF2": {"on_each_member's_sign": {"agree": 3, "disagree": 0}, "on_each_pair's_order": {"agree": 2, "disagree": 0, "too_close_to_tell": 1}, "mean_difference": -0.0767, "mean_absolute_difference_as_percent_of_the_mean_size": 11.5, "mean_absolute_difference_in_changes_between_members_as_percent_of_their_mean_size": 4.3}, "BEEF-vdW against rev-vdW-DF2": {"on_each_member's_sign": {"agree": 3, "disagree": 0}, "on_each_pair's_order": {"agree": 2, "disagree": 0, "too_close_to_tell": 1}, "mean_difference": -0.07, "mean_absolute_difference_as_percent_of_the_mean_size": 10.5, "mean_absolute_difference_in_changes_between_members_as_percent_of_their_mean_size": 0.0}, "r²SCAN+rVV10 against rev-vdW-DF2": {"on_each_member's_sign": {"agree": 3, "disagree": 0}, "on_each_pair's_order": {"agree": 2, "disagree": 0, "too_close_to_tell": 1}, "mean_difference": 0.0267, "mean_absolute_difference_as_percent_of_the_mean_size": 4.0, "mean_absolute_difference_in_changes_between_members_as_percent_of_their_mean_size": 13.0}}}, {"quantity": "the deep state's energy over that on the face, in eV", "methods_and_checks": ["Plane-wave PAW DFT in VASP 6.6.1, with its usual datasets at 450 eV. rev-vdW-DF2 made the structures, from the proposals of the learned potential PET-MAD. RPBE, BEEF-vdW and r²SCAN+rVV10 are single points on those, with all lengths scaled to each one's own lattice. The face is an ideal one, in a small cell with no other defect, and energies are electronic unless they say otherwise. The shallow zone is the first 2 to 3 Å under the face, and the deep one the next as many. The values are for one atom going under, while any others stay on the face. Our check against measurements, mostly quoted ones, had only lone atoms in pure metals, with no halogen and only two on a lattice site. It added the interstitials' zero-point energies. For the deepest H's energy against the enthalpy of solution in the bulk, in 14 cases (H), rev-vdW-DF2 was off by a mean 0.11 eV (24% of their mean size), and by 21% in the changes between them, which met our mark. The first figure is 42% in RPBE, 52% in BEEF-vdW and 23% in r²SCAN+rVV10. For the face's state against the deepest, beside the enthalpy of segregation, in 15 cases (C, S, Si and H), rev-vdW-DF2 was off by a mean 0.29 eV (23% of their mean size), and by 56% in the changes between them, which missed our mark. The first figure is 25% in RPBE, 25% in BEEF-vdW and 30% in r²SCAN+rVV10. Those on a lattice site were off by 0.70 eV (50%) and 0.75 eV (79%), against measurements that we had marked beforehand as weak. For the barriers against measured ones, most of which are of diffusion in the bulk and were set beside the inner hop's, in 15 cases (C, H, N and O), rev-vdW-DF2 was off by a mean 0.24 eV (18% of their mean size), and by 34% in the changes between them, which missed our mark. The first figure is 17% in RPBE, 19% in BEEF-vdW and 19% in r²SCAN+rVV10."], "members": [{"member": "1.4 on each nm²", "rev-vdW-DF2": 0.93, "RPBE": 0.85, "BEEF-vdW": 0.85, "r²SCAN+rVV10": 0.98}, {"member": "9.9 on each nm²", "rev-vdW-DF2": 0.73, "RPBE": 0.65, "BEEF-vdW": 0.65, "r²SCAN+rVV10": 0.75}, {"member": "15.5 on each nm²", "rev-vdW-DF2": 0.65, "RPBE": 0.58, "BEEF-vdW": 0.58, "r²SCAN+rVV10": 0.68}], "agreement": {"margin": 0.05, "all methods": {"on_each_member's_sign": {"agree": 3, "disagree": 0}, "on_each_pair's_order": {"agree": 3, "disagree": 0}}, "RPBE against rev-vdW-DF2": {"on_each_member's_sign": {"agree": 3, "disagree": 0}, "on_each_pair's_order": {"agree": 3, "disagree": 0}, "mean_difference": -0.0767, "mean_absolute_difference_as_percent_of_the_mean_size": 10.0, "mean_absolute_difference_in_changes_between_members_as_percent_of_their_mean_size": 3.6}, "BEEF-vdW against rev-vdW-DF2": {"on_each_member's_sign": {"agree": 3, "disagree": 0}, "on_each_pair's_order": {"agree": 3, "disagree": 0}, "mean_difference": -0.0767, "mean_absolute_difference_as_percent_of_the_mean_size": 10.0, "mean_absolute_difference_in_changes_between_members_as_percent_of_their_mean_size": 3.6}, "r²SCAN+rVV10 against rev-vdW-DF2": {"on_each_member's_sign": {"agree": 3, "disagree": 0}, "on_each_pair's_order": {"agree": 3, "disagree": 0}, "mean_difference": 0.0333, "mean_absolute_difference_as_percent_of_the_mean_size": 4.3, "mean_absolute_difference_in_changes_between_members_as_percent_of_their_mean_size": 10.7}}}, {"quantity": "the barrier from the face to the shallow state, in eV", "methods_and_checks": ["Plane-wave PAW DFT in VASP 6.6.1, with its usual datasets at 450 eV. rev-vdW-DF2 made the structures, from the proposals of the learned potential PET-MAD. RPBE, BEEF-vdW and r²SCAN+rVV10 are single points on those, with all lengths scaled to each one's own lattice. The face is an ideal one, in a small cell with no other defect, and energies are electronic unless they say otherwise. The shallow zone is the first 2 to 3 Å under the face, and the deep one the next as many. The values are for one atom going under, while any others stay on the face. Our check against measurements, mostly quoted ones, had only lone atoms in pure metals, with no halogen and only two on a lattice site. It added the interstitials' zero-point energies. For the deepest H's energy against the enthalpy of solution in the bulk, in 14 cases (H), rev-vdW-DF2 was off by a mean 0.11 eV (24% of their mean size), and by 21% in the changes between them, which met our mark. The first figure is 42% in RPBE, 52% in BEEF-vdW and 23% in r²SCAN+rVV10. For the face's state against the deepest, beside the enthalpy of segregation, in 15 cases (C, S, Si and H), rev-vdW-DF2 was off by a mean 0.29 eV (23% of their mean size), and by 56% in the changes between them, which missed our mark. The first figure is 25% in RPBE, 25% in BEEF-vdW and 30% in r²SCAN+rVV10. Those on a lattice site were off by 0.70 eV (50%) and 0.75 eV (79%), against measurements that we had marked beforehand as weak. For the barriers against measured ones, most of which are of diffusion in the bulk and were set beside the inner hop's, in 15 cases (C, H, N and O), rev-vdW-DF2 was off by a mean 0.24 eV (18% of their mean size), and by 34% in the changes between them, which missed our mark. The first figure is 17% in RPBE, 19% in BEEF-vdW and 19% in r²SCAN+rVV10."], "members": [{"member": "1.4 on each nm²", "rev-vdW-DF2": 0.89, "RPBE": 0.81, "BEEF-vdW": 0.81, "r²SCAN+rVV10": 0.92}, {"member": "9.9 on each nm²", "rev-vdW-DF2": 0.79, "RPBE": 0.69, "BEEF-vdW": 0.69, "r²SCAN+rVV10": 0.78}, {"member": "15.5 on each nm²", "rev-vdW-DF2": 0.73, "RPBE": 0.63, "BEEF-vdW": 0.64, "r²SCAN+rVV10": 0.74}], "agreement": {"margin": 0.05, "all methods": {"on_each_member's_sign": {"agree": 3, "disagree": 0}, "on_each_pair's_order": {"agree": 2, "disagree": 0, "too_close_to_tell": 1}}, "RPBE against rev-vdW-DF2": {"on_each_member's_sign": {"agree": 3, "disagree": 0}, "on_each_pair's_order": {"agree": 3, "disagree": 0}, "mean_difference": -0.0933, "mean_absolute_difference_as_percent_of_the_mean_size": 11.6, "mean_absolute_difference_in_changes_between_members_as_percent_of_their_mean_size": 12.5}, "BEEF-vdW against rev-vdW-DF2": {"on_each_member's_sign": {"agree": 3, "disagree": 0}, "on_each_pair's_order": {"agree": 2, "disagree": 0, "too_close_to_tell": 1}, "mean_difference": -0.09, "mean_absolute_difference_as_percent_of_the_mean_size": 11.2, "mean_absolute_difference_in_changes_between_members_as_percent_of_their_mean_size": 12.5}, "r²SCAN+rVV10 against rev-vdW-DF2": {"on_each_member's_sign": {"agree": 3, "disagree": 0}, "on_each_pair's_order": {"agree": 2, "disagree": 0, "too_close_to_tell": 1}, "mean_difference": 0.01, "mean_absolute_difference_as_percent_of_the_mean_size": 2.1, "mean_absolute_difference_in_changes_between_members_as_percent_of_their_mean_size": 25.0}}}, {"quantity": "the barrier from the shallow state to the deep state, in eV", "methods_and_checks": ["Plane-wave PAW DFT in VASP 6.6.1, with its usual datasets at 450 eV. rev-vdW-DF2 made the structures, from the proposals of the learned potential PET-MAD. RPBE, BEEF-vdW and r²SCAN+rVV10 are single points on those, with all lengths scaled to each one's own lattice. The face is an ideal one, in a small cell with no other defect, and energies are electronic unless they say otherwise. The shallow zone is the first 2 to 3 Å under the face, and the deep one the next as many. The values are for one atom going under, while any others stay on the face. Our check against measurements, mostly quoted ones, had only lone atoms in pure metals, with no halogen and only two on a lattice site. It added the interstitials' zero-point energies. For the deepest H's energy against the enthalpy of solution in the bulk, in 14 cases (H), rev-vdW-DF2 was off by a mean 0.11 eV (24% of their mean size), and by 21% in the changes between them, which met our mark. The first figure is 42% in RPBE, 52% in BEEF-vdW and 23% in r²SCAN+rVV10. For the face's state against the deepest, beside the enthalpy of segregation, in 15 cases (C, S, Si and H), rev-vdW-DF2 was off by a mean 0.29 eV (23% of their mean size), and by 56% in the changes between them, which missed our mark. The first figure is 25% in RPBE, 25% in BEEF-vdW and 30% in r²SCAN+rVV10. Those on a lattice site were off by 0.70 eV (50%) and 0.75 eV (79%), against measurements that we had marked beforehand as weak. For the barriers against measured ones, most of which are of diffusion in the bulk and were set beside the inner hop's, in 15 cases (C, H, N and O), rev-vdW-DF2 was off by a mean 0.24 eV (18% of their mean size), and by 34% in the changes between them, which missed our mark. The first figure is 17% in RPBE, 19% in BEEF-vdW and 19% in r²SCAN+rVV10."], "members": [{"member": "1.4 on each nm²", "rev-vdW-DF2": 0.54, "RPBE": 0.51, "BEEF-vdW": 0.5, "r²SCAN+rVV10": 0.56}, {"member": "9.9 on each nm²", "rev-vdW-DF2": 0.48, "RPBE": 0.44, "BEEF-vdW": 0.44, "r²SCAN+rVV10": 0.48}, {"member": "15.5 on each nm²", "rev-vdW-DF2": 0.44, "RPBE": 0.41, "BEEF-vdW": 0.41, "r²SCAN+rVV10": 0.44}], "agreement": {"margin": 0.05, "all methods": {"on_each_member's_sign": {"agree": 3, "disagree": 0}, "on_each_pair's_order": {"agree": 2, "disagree": 0, "too_close_to_tell": 1}}, "RPBE against rev-vdW-DF2": {"on_each_member's_sign": {"agree": 3, "disagree": 0}, "on_each_pair's_order": {"agree": 2, "disagree": 0, "too_close_to_tell": 1}, "mean_difference": -0.0333, "mean_absolute_difference_as_percent_of_the_mean_size": 6.8, "mean_absolute_difference_in_changes_between_members_as_percent_of_their_mean_size": 10.0}, "BEEF-vdW against rev-vdW-DF2": {"on_each_member's_sign": {"agree": 3, "disagree": 0}, "on_each_pair's_order": {"agree": 2, "disagree": 0, "too_close_to_tell": 1}, "mean_difference": -0.0367, "mean_absolute_difference_as_percent_of_the_mean_size": 7.5, "mean_absolute_difference_in_changes_between_members_as_percent_of_their_mean_size": 10.0}, "r²SCAN+rVV10 against rev-vdW-DF2": {"on_each_member's_sign": {"agree": 3, "disagree": 0}, "on_each_pair's_order": {"agree": 2, "disagree": 0, "too_close_to_tell": 1}, "mean_difference": 0.00667, "mean_absolute_difference_as_percent_of_the_mean_size": 1.4, "mean_absolute_difference_in_changes_between_members_as_percent_of_their_mean_size": 20.0}}}]}